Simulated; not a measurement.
{"formula": "Cs2Li2SnBr6", "space_group": "C2/m", "property": "effective masses", "method": {"name": "r²SCAN+rVV10 without spin–orbit coupling or phonons, as the bare bands' conductivity masses, averaged over each edge's carriers at 300 K", "program": "The DFT code and BoltzTraP2 26.3.1", "known_error": "In our tests against HSE06 with spin–orbit coupling, r²SCAN's mean masses were 8% off for the electrons of 12 semiconductors and 13% off for the holes of nine, which were mostly too light."}, "notes": ["A carrier's mass is the harmonic mean over directions.", "The distance to the next band is the least at one k-point, among the states within 0.1 eV of the edge.", "Spin–orbit coupling on its heavy atoms can change the masses markedly.", "Coordinates of k are in the reciprocal axes of the conventional cell.", "The remaining notes are on the crystal's structure and ground state.", "The gap of a halide in r²SCAN+rVV10 is typically 25 to 35% too narrow, by our tests."], "structure": {"cell": {"a": 13.703, "b": 7.865, "c": 8.116, "beta": 116.59}, "sites": [["Cs", "4i", 0.2193, 0, 0.6895], ["Li", "4i", 0.4335, 0, 0.2573], ["Sn", "2a", 0, 0, 0], ["Br", "4i", 0.241, 0, 0.1554], ["Br", "8j", 0.0406, 0.2498, 0.2955]], "relaxed_in": "r²SCAN+rVV10", "starting_structure": "a calculated one from the Alexandria database"}, "values": {"electron_mass_mₑ": 0.7, "electron_masses_by_direction_mₑ": {"at 2° from the normal to the ab plane": 0.51, "along b": 0.6, "at 2° from a": 1.4}, "electron_density_of_states_mass_mₑ": 1.5, "effective_density_of_conduction_states_at_300_K_per_cm3": 4.7e+19, "conduction_bottom_at": "zone-boundary point k = (1, 0, −0.5)", "distance_to_the_next_conduction_band_eV": 0.42, "hole_mass_mₑ": 1.6, "hole_masses_by_direction_mₑ": {"at 4° from c": 1.0, "along b": 1.2, "at 4° from the normal to the bc plane": 9.3}, "hole_density_of_states_mass_mₑ": 2.9, "effective_density_of_valence_states_at_300_K_per_cm3": 1.3e+20, "valence_top_at": "near k = (0.02, 0.43, −0.5)", "distance_to_the_next_valence_band_eV": 1.22}, "ground_state": {"method": "r²SCAN+rVV10", "program": "dft", "energy_above_hull_meV_per_atom": 66, "magnetic_order": "none"}, "run_times": {"this_property": ["r²SCAN+rVV10 single point with band energies, 5 runs (11 atoms, 3×3×3 k-mesh): from 11 s (bands at 40 k-points) to 23 s (bands at 320 k-points) on 16 vCPUs (Intel Xeon), summing to 83 s.", "r²SCAN+rVV10 single point with band energies, 2 runs (11 atoms, 3×3×3 k-mesh): 9 s (bands at 5 k-points) and 9 s (bands at 1 k-point) on 4 vCPUs (Intel Xeon).", "BoltzTraP2, band interpolation and Boltzmann transport (11 atoms, 3 bands, 551 irreducible k-points): 18 s on 4 vCPUs (AMD EPYC).", "Together these used 25 vCPU-minutes."]}}